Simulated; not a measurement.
{"series": "Ions by the loss of Cl from Si(SiCl3)Clₙ, in the gas", "what_changes": "the number of Cl ligands, n", "about": "These values are gathered from the members' own records, and the series may have further members that aren't given here. A pair of members is compared in the methods that have both. The methods disagree on it if two put it in opposite orders, each by more than any stated margin, and it's otherwise too close to tell if one is within that margin. Signs are counted likewise. A percentage is null where the mean size is within the margin. Agreement between methods doesn't show that they're right.", "quantities": [{"quantity": "the threshold at 0 K of dissociative attachment, with the electron on what is lost, in eV", "methods_and_checks": ["A threshold is the least energy that an electron has to bring for the parts at rest, with no barrier or resonance calculated, and a negative one means that the step gives out energy. Single points in PySCF, in a triple-zeta basis with diffuse functions (quadruple zeta for CCSD(T)), on ωB97X-D3(BJ) structures, with a shared spin–orbit shift and, unless the value is vertical, zero-point energy. A member may never have been made. Each ion has the lowest form that any start reached. Other isomers weren't searched for, and may lie lower. Thresholds of attachment aren't checked against measurements."], "members": [{"member": "e⁻ + Si(SiCl3)Cl → Si(SiCl3) + Cl⁻", "ωB97M-V": 0.69, "PBE0-D3(BJ)": 0.58, "r²SCAN-D4": 0.51, "B2GP-PLYP-D3(BJ)": 0.67, "CCSD(T)": 0.67}, {"member": "e⁻ + Si(SiCl3)Cl2 → Si(SiCl3)Cl + Cl⁻", "ωB97M-V": -0.24, "PBE0-D3(BJ)": 0.09, "r²SCAN-D4": 0.18, "B2GP-PLYP-D3(BJ)": -0.05, "CCSD(T)": -0.14}, {"member": "e⁻ + Si2Cl6 → Si(SiCl3)Cl2 + Cl⁻", "ωB97M-V": 1.06, "PBE0-D3(BJ)": 0.97, "r²SCAN-D4": 0.91, "B2GP-PLYP-D3(BJ)": 1.02, "CCSD(T)": 1.08}], "agreement": {"margin": 0.05, "all methods": {"on_each_member's_sign": {"agree": 2, "disagree": 1}, "on_each_pair's_order": {"agree": 3, "disagree": 0}}, "PBE0-D3(BJ) against ωB97M-V": {"on_each_member's_sign": {"agree": 2, "disagree": 1}, "on_each_pair's_order": {"agree": 3, "disagree": 0}, "mean_difference": 0.0433, "mean_absolute_difference_as_percent_of_the_mean_size": 26.6, "mean_absolute_difference_in_changes_between_members_as_percent_of_their_mean_size": 33.8}, "r²SCAN-D4 against ωB97M-V": {"on_each_member's_sign": {"agree": 2, "disagree": 1}, "on_each_pair's_order": {"agree": 3, "disagree": 0}, "mean_difference": 0.03, "mean_absolute_difference_as_percent_of_the_mean_size": 37.7, "mean_absolute_difference_in_changes_between_members_as_percent_of_their_mean_size": 46.2}, "B2GP-PLYP-D3(BJ) against ωB97M-V": {"on_each_member's_sign": {"agree": 2, "disagree": 0, "too_close_to_tell": 1}, "on_each_pair's_order": {"agree": 3, "disagree": 0}, "mean_difference": 0.0433, "mean_absolute_difference_as_percent_of_the_mean_size": 12.6, "mean_absolute_difference_in_changes_between_members_as_percent_of_their_mean_size": 17.7}, "CCSD(T) against ωB97M-V": {"on_each_member's_sign": {"agree": 3, "disagree": 0}, "on_each_pair's_order": {"agree": 3, "disagree": 0}, "mean_difference": 0.0333, "mean_absolute_difference_as_percent_of_the_mean_size": 7.0, "mean_absolute_difference_in_changes_between_members_as_percent_of_their_mean_size": 9.2}}}, {"quantity": "the threshold at 0 K of dissociative ionisation, in eV", "methods_and_checks": ["A threshold is the least energy that an electron has to bring for the parts at rest, with no barrier or resonance calculated, and a negative one means that the step gives out energy. Single points in PySCF, in a triple-zeta basis with diffuse functions (quadruple zeta for CCSD(T)), on ωB97X-D3(BJ) structures, with a shared spin–orbit shift and, unless the value is vertical, zero-point energy. A member may never have been made. Each ion has the lowest form that any start reached. Other isomers weren't searched for, and may lie lower. The check that follows covers only the members that are marked as within it. On 16 measured thresholds of dissociative ionisation (of halomethanes, three hydrides and three carbonyls), ωB97M-V is off by a mean of 0.25 eV (2.1%), which passes the limit of 3% that was set beforehand, as do its trends."], "members": [{"member": "e⁻ + Si(SiCl3)Cl → Si(SiCl3)⁺ (rearranged) + Cl + 2 e⁻", "note": "Si(SiCl3)⁺ has 1 new Si–Cl contact at a bonding distance (2.07 Å). So this value isn't comparable with an intact ion's.", "ωB97M-V": 11.51, "PBE0-D3(BJ)": 11.58, "r²SCAN-D4": 11.6, "B2GP-PLYP-D3(BJ)": 11.51, "CCSD(T)": 11.61}, {"member": "e⁻ + Si(SiCl3)Cl2 → Si(SiCl3)Cl⁺ + Cl + 2 e⁻", "ωB97M-V": 11.83, "PBE0-D3(BJ)": 11.96, "r²SCAN-D4": 12.0, "B2GP-PLYP-D3(BJ)": 11.86, "CCSD(T)": 11.92}, {"member": "e⁻ + Si2Cl6 → Si(SiCl3)Cl2⁺ + Cl + 2 e⁻", "ωB97M-V": 12.1, "PBE0-D3(BJ)": 12.1, "r²SCAN-D4": 12.12, "B2GP-PLYP-D3(BJ)": 12.05, "CCSD(T)": 12.14}], "agreement": {"margin": 0.05, "all methods": {"on_each_member's_sign": {"agree": 3, "disagree": 0}, "on_each_pair's_order": {"agree": 3, "disagree": 0}}, "PBE0-D3(BJ) against ωB97M-V": {"on_each_member's_sign": {"agree": 3, "disagree": 0}, "on_each_pair's_order": {"agree": 3, "disagree": 0}, "mean_difference": 0.0667, "mean_absolute_difference_as_percent_of_the_mean_size": 0.6, "mean_absolute_difference_in_changes_between_members_as_percent_of_their_mean_size": 22.0}, "r²SCAN-D4 against ωB97M-V": {"on_each_member's_sign": {"agree": 3, "disagree": 0}, "on_each_pair's_order": {"agree": 3, "disagree": 0}, "mean_difference": 0.0933, "mean_absolute_difference_as_percent_of_the_mean_size": 0.8, "mean_absolute_difference_in_changes_between_members_as_percent_of_their_mean_size": 25.4}, "B2GP-PLYP-D3(BJ) against ωB97M-V": {"on_each_member's_sign": {"agree": 3, "disagree": 0}, "on_each_pair's_order": {"agree": 3, "disagree": 0}, "mean_difference": -0.00667, "mean_absolute_difference_as_percent_of_the_mean_size": 0.2, "mean_absolute_difference_in_changes_between_members_as_percent_of_their_mean_size": 13.6}, "CCSD(T) against ωB97M-V": {"on_each_member's_sign": {"agree": 3, "disagree": 0}, "on_each_pair's_order": {"agree": 3, "disagree": 0}, "mean_difference": 0.0767, "mean_absolute_difference_as_percent_of_the_mean_size": 0.6, "mean_absolute_difference_in_changes_between_members_as_percent_of_their_mean_size": 10.2}}}, {"quantity": "the threshold at 0 K of dissociative attachment, with the electron on what remains, in eV", "methods_and_checks": ["A threshold is the least energy that an electron has to bring for the parts at rest, with no barrier or resonance calculated, and a negative one means that the step gives out energy. Single points in PySCF, in a triple-zeta basis with diffuse functions (quadruple zeta for CCSD(T)), on ωB97X-D3(BJ) structures, with a shared spin–orbit shift and, unless the value is vertical, zero-point energy. A member may never have been made. Each ion has the lowest form that any start reached. Other isomers weren't searched for, and may lie lower. Thresholds of attachment aren't checked against measurements."], "members": [{"member": "e⁻ + Si(SiCl3)Cl → Si(SiCl3)⁻ + Cl", "ωB97M-V": 1.93, "PBE0-D3(BJ)": 1.64, "r²SCAN-D4": 1.56, "B2GP-PLYP-D3(BJ)": 1.77, "CCSD(T)": 1.7}, {"member": "e⁻ + Si(SiCl3)Cl2 → Si(SiCl3)Cl⁻ + Cl", "ωB97M-V": 1.1, "PBE0-D3(BJ)": 1.17, "r²SCAN-D4": 1.23, "B2GP-PLYP-D3(BJ)": 1.16, "CCSD(T)": 1.06}, {"member": "e⁻ + Si2Cl6 → Si(SiCl3)Cl2⁻ + Cl", "ωB97M-V": 1.42, "PBE0-D3(BJ)": 1.48, "r²SCAN-D4": 1.57, "B2GP-PLYP-D3(BJ)": 1.48, "CCSD(T)": 1.47}], "agreement": {"margin": 0.05, "all methods": {"on_each_member's_sign": {"agree": 3, "disagree": 0}, "on_each_pair's_order": {"agree": 2, "disagree": 0, "too_close_to_tell": 1}}, "PBE0-D3(BJ) against ωB97M-V": {"on_each_member's_sign": {"agree": 3, "disagree": 0}, "on_each_pair's_order": {"agree": 3, "disagree": 0}, "mean_difference": -0.0533, "mean_absolute_difference_as_percent_of_the_mean_size": 9.4, "mean_absolute_difference_in_changes_between_members_as_percent_of_their_mean_size": 43.4}, "r²SCAN-D4 against ωB97M-V": {"on_each_member's_sign": {"agree": 3, "disagree": 0}, "on_each_pair's_order": {"agree": 2, "disagree": 0, "too_close_to_tell": 1}, "mean_difference": -0.03, "mean_absolute_difference_as_percent_of_the_mean_size": 14.6, "mean_absolute_difference_in_changes_between_members_as_percent_of_their_mean_size": 62.7}, "B2GP-PLYP-D3(BJ) against ωB97M-V": {"on_each_member's_sign": {"agree": 3, "disagree": 0}, "on_each_pair's_order": {"agree": 3, "disagree": 0}, "mean_difference": -0.0133, "mean_absolute_difference_as_percent_of_the_mean_size": 6.3, "mean_absolute_difference_in_changes_between_members_as_percent_of_their_mean_size": 26.5}, "CCSD(T) against ωB97M-V": {"on_each_member's_sign": {"agree": 3, "disagree": 0}, "on_each_pair's_order": {"agree": 3, "disagree": 0}, "mean_difference": -0.0733, "mean_absolute_difference_as_percent_of_the_mean_size": 7.2, "mean_absolute_difference_in_changes_between_members_as_percent_of_their_mean_size": 33.7}}}]}